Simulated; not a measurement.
{"reaction": "ZnCl(OMe) → ZnCl + OMe", "what": "Loss of OMe from chloro(methoxo)zinc as a radical, in the gas", "ligands": {"OMe": "methoxo"}, "about": "Each species is calculated as one uncharged molecule in vacuum, in its lowest form found, whatever its form in a real solid, liquid or vapour. Molecules are chosen to fill series, and some have never been made.", "series": ["Loss of OMe from MCl(OMe) as a radical, in the gas", "Loss of X from ZnClX as a radical, in the gas", "Loss of OMe from Zn(OMe)Z as a radical, in the gas"], "method": {"program": "The DFT code, in Gaussian basis sets, with all electrons and scalar relativity (X2C).", "structures": "Shapes, conformers and spins were searched with the learned potential OrbMol-v2. The lowest few of each spin were then relaxed in PBE0-D3(BJ), which also gave the harmonic vibrations. That used x2c-TZVPPall on C and H, and the energies' basis on other atoms.", "energies": "Single points on those structures, each with a search for lower electronic states, in x2c-TZVPPall (quadruple zeta from K on) with added diffuse functions, and with no counterpoise correction. Open shells are unrestricted, and so is a singlet where that lowers it. Each species has the spin that is lowest in ωB97M-V, which is the main method. ωB97M(2) is a double hybrid.", "CCSD(T)": "On restricted Hartree–Fock orbitals, in x2c-TZVPPall, plus MP2's change on going to x2c-QZVPPall with added diffuse functions. Hf to Hg instead have cc-pwCVTZ-PP and cc-pwCVQZ-PP, with core potentials. The valence is correlated, with any shells just under it, and the rest is frozen. It isn't extrapolated to a complete basis.", "thermal_terms": "An ideal gas at 1 bar, of rigid rotors with PBE0-D3(BJ)'s unscaled harmonic vibrations. The entropy of modes under about 100 cm⁻¹ is damped by Grimme's formula. Only one conformer counts, so entropies and free energies of floppy molecules are rough. All the methods share these terms, and the spin–orbit shift.", "charges_and_bond_orders": "Intrinsic charges and spin populations come from the DFT code's own form of intrinsic atomic orbitals, and bond orders are Wiberg–Mayer indices in similar orbitals.", "spin_orbit_coupling": "Only degenerate radicals' first-order lowering is counted, from their PBE0 orbitals, or for a free atom from the DFT code's built-in PBE atom."}, "check_against_measurements": "This reaction counts as unchecked, as the check had too few cases like it. On 36 measured main-group bond enthalpies (nearly all to H, halogens or alkyls, and none of them to Ga or In), ωB97M-V is off by a mean of 10 kJ/mol (3.1%), and passes the marks that were set beforehand.", "check_of_the_search": "Of 139 random reactions that were searched again, with 2.5 times the effort and other random starts, 0 of 263 species and 2 of 32 saddles came out over 4 kJ/mol lower. The largest fall in a barrier was 41 kJ/mol (13%). The reaction enthalpies moved by a mean of 0.1 kJ/mol (0.04%). That leaves out 1 whose repeat hadn't ended.", "products_less_reactants": {"enthalpy_at_298_K_kJ_per_mol": {"ωB97M-V": 333.3, "PBE0-D3(BJ)": 316.1, "r²SCAN-D4": 317.7, "ωB97M(2)": 343.6, "CCSD(T)": 357.1}, "agreement": "The 5 values agree on its sign. They span 41 kJ/mol, or 12% of ωB97M-V's.", "its_parts_kJ_per_mol": {"ωB97M-V electronic energy": 346.0, "spin–orbit shift": -0.8, "PBE0-D3(BJ) zero-point energy": -14.1, "heating to 298 K": 2.3}, "PBE0-D3(BJ)_entropy_at_298_K_J_per_mol_K": 149, "ωB97M-V_Gibbs_energy_at_1_bar_kJ_per_mol": {"298 K": 289, "500 K": 258, "700 K": 226}, "D3(BJ)_dispersion's_part_of_PBE0's_value_kJ_per_mol": 4.1}, "the_broken_bond_in_PBE0-D3(BJ)": {"ligand": "OMe", "distances_Å": {"Zn–O": 1.752}, "bond_order": 0.47, "relaxed_force_constant_N_per_m": 369, "ligand's_intrinsic_charge_e": -0.71, "ligand's_Bader_charge_e": -0.61, "electronic_energy_to_part_the_unrelaxed_fragments_kJ_per_mol": 337, "their_relaxation_afterwards_kJ_per_mol": {"the rest": -4, "the ligand": -5}}, "ceilings_on_the_rate": {"method": "A rough ceiling, as no path was searched: the equilibrium constant, times the rate at which the two products would rejoin if every collision of hard spheres 5 Å across did so, and at most kT/h. A barrier to rejoining, a change of spin or the need to line up makes the real rate lower, perhaps by powers of ten. It's the forward rate alone, in the high-pressure limit, so a small molecule at a reactor's pressure can be far slower, and a surface far faster. The rates aren't checked against measurements, and an error of 10 kJ/mol changes one 8-fold at 300 °C. The methods share their entropies, whose error can be tenfold too, and isn't in the spread.", "200 °C": {"log10_of_the_rate_per_s": {"ωB97M-V": -19.0, "PBE0-D3(BJ)": -17.1, "r²SCAN-D4": -17.3, "ωB97M(2)": -20.1, "CCSD(T)": -21.6}, "spread_across_methods_in_powers_of_ten": 4.5, "in_ωB97M-V": {"set_by": "the products' parting", "ΔH_kJ_per_mol": 333, "log10_of_the_prefactor_of_exp(−ΔH/RT)_per_s": 17.7}}, "300 °C": {"log10_of_the_rate_per_s": {"ωB97M-V": -12.6, "PBE0-D3(BJ)": -11.0, "r²SCAN-D4": -11.2, "ωB97M(2)": -13.5, "CCSD(T)": -14.8}, "spread_across_methods_in_powers_of_ten": 3.7, "in_ωB97M-V": {"set_by": "the products' parting", "ΔH_kJ_per_mol": 332, "log10_of_the_prefactor_of_exp(−ΔH/RT)_per_s": 17.7}}, "400 °C": {"log10_of_the_rate_per_s": {"ωB97M-V": -8.1, "PBE0-D3(BJ)": -6.7, "r²SCAN-D4": -6.9, "ωB97M(2)": -8.9, "CCSD(T)": -9.9}, "spread_across_methods_in_powers_of_ten": 3.2, "in_ωB97M-V": {"set_by": "the products' parting", "ΔH_kJ_per_mol": 332, "log10_of_the_prefactor_of_exp(−ΔH/RT)_per_s": 17.7}}}, "species": [{"species": "ZnCl(OMe)", "name": "chloro(methoxo)zinc", "formula": "CH3ClOZn", "spin": "singlet", "starts_relaxed": {"by the learned potential": 32, "by DFT, until clearly higher": 3}, "in_PBE0-D3(BJ)": {"bonds_to_the_centre": [{"ligand": "Cl", "count": 1, "distances_Å": {"Zn–Cl": 2.065}, "bond_order": 0.52, "relaxed_force_constant_N_per_m": 270, "ligand's_intrinsic_charge_e": -0.67}, {"ligand": "OMe", "count": 1, "distances_Å": {"Zn–O": 1.752}, "bond_order": 0.47, "relaxed_force_constant_N_per_m": 369, "ligand's_intrinsic_charge_e": -0.71}], "angles_degrees": {"Cl–Zn–O": [175]}, "centre's_charge_e": {"intrinsic": 1.38, "Bader": 1.17}, "dipole_moment_D": 1.52, "highest_filled_level_eV": -7.79, "orbital_gap_eV": 6.45, "zero_point_energy_kJ_per_mol": 111.8, "entropy_at_298_K_J_per_mol_K": 329, "strongest_harmonic_infrared_bands_[cm⁻¹,km/mol]": [[642, 62], [1133, 224], [2993, 105], [3047, 50], [3079, 34]], "atoms_Å": "Zn 0.000 0.000 0.000; Cl 1.305 -1.469 -0.636; C -1.263 1.876 1.664; O -1.163 1.243 0.413; H -1.492 1.175 2.475; H -0.351 2.422 1.934; H -2.080 2.601 1.613"}}, {"species": "ZnCl", "name": "zinc monochloride", "formula": "ClZn", "spin": "doublet", "⟨S²⟩_in_ωB97M-V": 0.753, "starts_relaxed": {"by the learned potential": 8, "by DFT, until clearly higher": 1}, "in_PBE0-D3(BJ)": {"bonds_to_the_centre": [{"ligand": "Cl", "count": 1, "distances_Å": {"Zn–Cl": 2.141}, "bond_order": 0.5, "relaxed_force_constant_N_per_m": 191, "ligand's_intrinsic_charge_e": -0.76}], "centre's_charge_e": {"intrinsic": 0.76, "Bader": 0.58}, "centre's_intrinsic_spin_population": 0.76, "dipole_moment_D": 2.68, "highest_filled_level_eV": -6.67, "orbital_gap_eV": 3.07, "zero_point_energy_kJ_per_mol": 2.2, "entropy_at_298_K_J_per_mol_K": 244, "strongest_harmonic_infrared_bands_[cm⁻¹,km/mol]": [[376, 42]], "atoms_Å": "Zn 0.000 0.000 0.000; Cl 0.016 0.738 2.009"}}, {"species": "OMe", "name": "methoxyl radical", "formula": "CH3O", "smiles": "C[O]", "spin": "doublet", "⟨S²⟩_in_ωB97M-V": 0.754}], "run_times": ["search over shapes, conformers and spins, with the learned potential OrbMol-v2, 3 runs (2 to 7 atoms): 15 to 25 s each on 4 vCPUs (AMD EPYC).", "PBE0-D3(BJ) relaxations and vibrations, in the DFT code, 3 runs (2 to 7 atoms): 14 to 164 s each on 4 vCPUs (AMD EPYC).", "single points in four functionals, with PBE0's charges and bond orders, in the DFT code, 3 runs (2 to 7 atoms): 10 to 60 s each on 4 vCPUs (AMD EPYC).", "CCSD(T) in a triple-zeta basis, and MP2 in a quadruple-zeta one, in the DFT code (7 atoms): 33 s on 8 vCPUs (AMD EPYC).", "CCSD(T) in a triple-zeta basis, and MP2 in a quadruple-zeta one, in the DFT code, 2 runs (2 to 5 atoms): 9 to 16 s each on 4 vCPUs (AMD EPYC).", "PBE0-D3(BJ) single points of the two unrelaxed fragments, in the DFT code (2 atoms): 6 s on 4 vCPUs (AMD EPYC)."]}